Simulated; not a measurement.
{"material": "amorphous Si₇₄B₁₄Al₁₂ oxide", "nominal_atomic_percent": {"Al": 4.18, "B": 4.88, "O": 65.16, "Si": 25.78}, "how_its_cells_were_made": "The learned potential PET-MAD-S 1.6 cooled 6 melts of about 100 atoms (starting temperature 4300 to 4500 K) at 120 K/ps, with its pressure corrected to DFT's, to 45% of their starting temperature, and then to 300 K in a few ps. VASP, in r²SCAN+rVV10 without spin, then relaxed each glass's atoms and volume at 0 K. Springs kept the hot anions from pairing. So fast a quench leaves more disorder than a real glass has, and the composition may really crystallise or unmix.", "cells": 6, "density": {"method": "The volume that VASP's r²SCAN+rVV10 gave after the learned potential's quench.", "known_error": "It was 4% from the measured density (root mean square) in 45 oxide glasses and dense films.", "g_per_cm3": 2.29}, "thermal_conductivity": {"method": "Calculated by the harmonic theory of Allen and Feldman, in r²SCAN+rVV10 without spin, by our plane-wave PAW DFT code. That relaxed each cell's atoms again at its volume, to 0.003 eV/Å, and found its force constants by perturbation theory, at 500 eV and Γ. They were interpolated to 4×4×4 wavevectors, with the long-ranged forces of the Born charges. A mode's diffusivity sums its couplings to the others by the heat flux, and we gave that sum's delta function a Gaussian's standard deviation of 1.5 to 1.6 meV, which is four spacings of the lower half of the modes. The modes have Bose–Einstein statistics, and the structure is frozen at every temperature. Anharmonicity, the long free paths of sound waves, any electrons' heat and a film's interfaces are left out.", "known_error": "It usually reads low, and it failed its check on films. For about 55 bulk oxide glasses at room temperature, it gave a median 0.8 of the measured value, and 0.65 to 1.1 for eight in ten. About a quarter of those were measured as diffusivities, which we multiplied by our own heat capacities. For 19 oxide and nitride films the median was 0.8 too, but that range was 0.5 to 1.6, and it predicted the changes between one laboratory's films no better than assuming none. In–Zn and In–Ga–Zn oxides read 0.45 to 0.75, and no oxide of Hf or Zr could be checked. Other temperatures are nearly unchecked, and the cold values can be much lower still, as Si₃N₄'s was at 100 K.", "numerical_tests": "In tests on three to fourteen oxide cells each, other k-points, a higher cutoff or HSE06 moved the value at 300 K by under 2%. Twice the atoms moved Al₂O₃'s by 2%, and SiO₂'s by −1 ± 8%. VASP's force constants, with our own sum, agreed within 3% in two cells.", "at_300_k_w_per_m_k": 0.883, "its_standard_error_over_the_cells": 0.02, "by_cell_at_300_k_w_per_m_k": {"1": 0.965, "2": 0.832, "3": 0.941, "4": 0.833, "5": 0.861, "6": 0.866}, "thermal_diffusivity_at_300_k_mm2_per_s": 0.512, "by_temperature_w_per_m_k": {"100 K": 0.437, "150 K": 0.609, "200 K": 0.729, "250 K": 0.817, "300 K": 0.883, "400 K": 0.974, "500 K": 1.03, "600 K": 1.07}}, "minimum_thermal_conductivity": {"method": "Cahill and Pohl's formula, for comparison, with the speeds of sound from Voigt's averages of VASP's r²SCAN+rVV10 elastic constants. For those a learned potential proposed how the ions follow a strain.", "known_error": "For about 75 oxides and nitrides, the value at 300 K was a median 1.0 times the measured one, and 0.7 to 1.6 for eight in ten. Such cells' Young's moduli average about a fifth under the measured ones, so the speeds are probably a tenth low.", "longitudinal_and_transverse_speeds_km_per_s": [5.79, 3.43], "at_300_k_w_per_m_k": 1.0, "at_high_temperature_w_per_m_k": 1.2}, "thermodynamics": {"method": "Our harmonic sums over the same r²SCAN+rVV10 modes of our DFT code, at constant volume.", "known_error": "They weren't checked against measurements. They leave out anharmonicity, expansion, the glass transition and the configurational entropy.", "heat_capacity_j_per_g_k": {"100 K": 0.265, "150 K": 0.419, "200 K": 0.549, "250 K": 0.66, "300 K": 0.754, "400 K": 0.899, "500 K": 0.999, "600 K": 1.07}, "vibrational_entropy_at_300_k_j_per_k_and_mole_of_atoms": 13.7, "zero_point_energy_mev_per_atom": 107.0}, "vibrations": {"method": "Our sums over the same harmonic r²SCAN+rVV10 modes and Allen–Feldman diffusivities of our DFT code, with the cells pooled. A participation ratio is 1 where all atoms share a mode's energy equally.", "known_error": "They weren't checked against measurements. In four cells of various glasses, VASP's wavenumbers agreed within about 5 cm⁻¹ (root mean square). So small a cell describes the lowest band poorly, and overstates a localised mode's participation ratio.", "columns": ["per cent of the modes", "their mean diffusivity in mm²/s", "per cent of the conductivity at 300 K", "their mean participation ratio at Γ", "per cent of the infrared intensity at Γ, by the Born charges of every cell"], "by_wavenumber_per_cm": {"0 to 100": [5.6, 0.948, 17.6, 0.49, 0.0], "100 to 200": [11.4, 0.758, 27.6, 0.49, 0.3], "200 to 300": [11.7, 0.588, 20.5, 0.46, 1.0], "300 to 400": [12.6, 0.451, 15.1, 0.48, 4.1], "400 to 500": [11.2, 0.316, 8.2, 0.45, 8.5], "500 to 600": [5.7, 0.267, 2.9, 0.36, 3.5], "600 to 700": [6.5, 0.311, 3.1, 0.3, 4.1], "700 to 800": [6.5, 0.281, 2.3, 0.3, 6.2], "800 to 900": [6.1, 0.156, 1.0, 0.22, 6.4], "900 to 1000": [3.7, 0.057, 0.2, 0.1, 7.3], "1000 to 1100": [7.2, 0.162, 0.6, 0.17, 29.6], "1100 to 1200": [7.1, 0.238, 0.7, 0.19, 14.7], "1200 to 1300": [2.3, 0.19, 0.1, 0.09, 4.9], "1300 to 1400": [1.2, 0.136, 0.0, 0.05, 5.1], "1400 to 1500": [1.0, 0.077, 0.0, 0.03, 3.0], "1500 to 1600": [0.2, 0.038, 0.0, 0.02, 0.9], "1600 to 1700": [0.1, 0.051, 0.0, 0.02, 0.3]}}, "dielectric_response": {"method": "Perturbation theory in r²SCAN+rVV10 by our DFT code, on a shifted 2×2×2 mesh, with the ions' part from the harmonic modes at Γ. One soft mode can dominate that part in a cell, so these are medians over every cell.", "known_error": "These weren't themselves checked against measurements. In 356 oxide cells both constants were a median 2% above those of a method in VASP, whose static constant erred by about 25% against measured oxides. That one was 1.6 to 1.8 times too high for five of nine films with much La or Zr, and only 0.4 to 0.6 of the four highest measured constants, those of Nb₂O₅, SrTa₂O₆, LaLuO₃ and a bismuth borate.", "electronic_dielectric_constant": 2.22, "static_dielectric_constant": 4.18, "mean_born_charges_e": {"Al": 2.67, "B": 2.23, "O": -1.61, "Si": 3.19}}, "run_times": ["r²SCAN+rVV10 relaxation, perturbation theory with a field and Allen–Feldman sums in our DFT code, 6 runs (98 to 103 atoms): 371 to 479 s each on 16 vCPUs (AMD EPYC)."]}